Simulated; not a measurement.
{"formula": "ZrAuIn", "space_group": "F-43m", "property": "point defect", "of": {"defect": "Zr vacancy"}, "method": {"name": "HSE06 supercell at one k-point, with the atoms held where r²SCAN left them after a search in PBEsol, and corrected for its size", "program": "VASP 6.6.1, with our DFT code for the band gap and the permittivities, and pydefect 0.10.1 for the correction"}, "notes": ["Each charge's spin was chosen at a k-point that splits degenerate levels, and in PBEsol unless another came close there, so a higher one may be the true one.", "The remaining notes are on the crystal's structure and ground state.", "In an intermetallic compound, boride, carbide or silicide of a transition metal, the gap in r²SCAN can be too wide as well as too narrow.", "With spin–orbit coupling a gap in r²SCAN is usually too narrow, so it needn't be nearer the real one than the gap without."], "caution": "Some of these results are doubtful; see the notes after them.", "structure": {"cell": {"a": 6.467}, "sites": [["Zr", "4a", 0, 0, 0], ["Au", "4c", 0.25, 0.25, 0.25], ["In", "4b", 0.5, 0.5, 0.5]], "relaxed_in": "r²SCAN", "starting_structure": "a calculated one from the Materials Project"}, "values": {"host_band_gap_eV": 0.68, "stable_charges": [0, -1, -2, -3], "transition_levels": [{"charges": "0/-1", "above_valence_band_eV": null, "below_conduction_band_eV": null}, {"charges": "-1/-2", "above_valence_band_eV": 0.53, "below_conduction_band_eV": 0.15}, {"charges": "-2/-3", "above_valence_band_eV": 0.61, "below_conduction_band_eV": 0.07}]}, "ground_state": {"method": "r²SCAN", "program": "our DFT code", "energy_above_hull_meV_per_atom": 0, "magnetic_order": "none"}, "notes_on_the_results": {"notes": ["Charges from +2 to −4 were calculated, in a supercell of 48 atoms whose images lie 11.2 Å apart. There, at one mean-value k-point, away from Γ, VASP relaxed 17 defect structures with PBEsol, and then, with r²SCAN, the best at each charge that the defect held. A relaxation stops, often at its first step in the second functional, once it is predicted to gain under 4 meV more in the first or 8 meV in the second, and that gain is counted. One that runs out of steps may have up to 50 meV left. The size correction (after Kumagai and Oba) uses a static permittivity of 24.", "VASP then ran HSE06 on five of the defect's structures and on the perfect cell, with the atoms held. Those are the states that were stable in r²SCAN or might become so, and the hybrid hasn't tested any other charge. The valence-band top is the perfect cell's highest level, moved by r²SCAN's step from its k-point to the true top, and the gap of 0.7 eV is HSE06's by our DFT code. These values leave out spin–orbit coupling, which narrows the ground state's gap by 0.12 eV.", "A carrier that is widely spread in r²SCAN isn't shown to be localised in the hybrid. In so small a cell its exchange with itself and the size correction then make its level too deep, so that isn't settled. In our tests such acceptors came out 0.15 to 0.35 eV deeper than measured.", "As the Fermi level rises through the gap, the defect's charge goes from 0 to −1, then −2, then −3. (0/−1) isn't settled, and came out 0.30 eV above the valence-band top and 0.38 eV below the conduction-band bottom. (−1/−2) lies 0.53 eV above the valence-band top and 0.15 eV below the conduction-band bottom. (−2/−3) lies 0.61 eV above the valence-band top and 0.07 eV below the conduction-band bottom. No positive state was found to be stable in the gap.", "Counting from the valence-band top, the study from r²SCAN's energies, in the same gap, has (0/−1) at 0.19 eV; (−1/−3) at 0.36 eV. Not all of that study's levels are settled.", "At a charge of 0, with two unpaired electrons, its 4 nearest Au (at first 2.80 Å away) move about 0.1 Å outwards, and its 6 nearest In (at first 3.23 Å away) move about 0.1 Å inwards. At a charge of −1, with three unpaired electrons, its 4 nearest Au (at first 2.80 Å away) move about 0.1 Å outwards, and its 6 nearest In (at first 3.23 Å away) move about 0.1 Å inwards. At a charge of −2, with two unpaired electrons, its 4 nearest Au (at first 2.80 Å away) move about 0.1 Å outwards, and its 6 nearest In (at first 3.23 Å away) move about 0.1 Å inwards. At a charge of −3, with one unpaired electron and 36% of the atoms' spin on five Zr, its 4 nearest Au (at first 2.80 Å away) move about 0.15 Å outwards, and its 6 nearest In (at first 3.23 Å away) move about 0.15 Å inwards.", "That near the conduction-band bottom, and at so high a charge, (−1/−2) and (−2/−3) may not lie in the gap at all, given the error of the correction for the cell's size.", "The charge −2 is stable by only 0.04 eV, which is within this method's error, so it may not be stable at all."], "on_the_method": {"known_error": "This sort of defect wasn't checked systematically, but donors' levels deeper than 0.1 eV were 0.3 eV from measured ones on average, and anion vacancies' 0.5 eV."}}, "run_times": {"this_property": ["Our DFT code, r²SCAN single point (3 atoms, 5×5×5 k-mesh): 4 s on 4 vCPUs (AMD EPYC).", "Our DFT code, HSE06 single point with band energies (3 atoms, 6×6×6 k-mesh, bands at 1 k-point): 14 s on 16 vCPUs (AMD EPYC).", "Our DFT code, r²SCAN single point with band energies (3 atoms, 7×7×7 k-mesh, bands at 4 k-points): 5 s on 4 vCPUs (AMD EPYC).", "Our DFT code, r²SCAN DFPT Γ-point phonons, permittivity and Born charges with their ground state (3 atoms, 8×8×8 k-mesh, further k-points of its own for the field's response): 15 s on 4 vCPUs (Intel Xeon 6975P-C).", "pydefect, finite-size charge corrections, 25 runs: 2 s each on 4 vCPUs, summing to 50 s.", "Its runs, timed or not, include those on the perfect crystal, and the semilocal search for the defect's structures."]}}